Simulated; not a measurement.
{"formula": "BaAg2Al", "space_group": "P6_3/mmc", "property": "relaxed structure and formation energy", "method": {"name": "r²SCAN", "program": "dft", "known_error": "On alloys and other crystals with few anions or none in our tests, it missed measured formation enthalpies by 0.05 eV per atom and volumes by 1.5% on average. Its competing phases and elements may have used any of our builds. Put on one zero, their energies agreed within 0.13 meV per atom in nine of ten, but about one magnetic run in fifty ended in another state."}, "notes": ["A learned potential took the relaxation's first steps, and DFT finished it. No distortion of lower symmetry was looked for, except any that an order of spins or orbitals brings, so the crystal may be unstable against one.", "The hull is built from a list of measured and predicted phases of these elements, in the same method. Most of those were relaxed by a learned potential and then loosely by DFT, which in a few left the potential's cell as it was.", "In our tests the cohesive energies of 22 transition metals missed by 0.4 eV per atom on average, and a compound carries its elements' errors in proportion.", "The states at the Fermi level are averaged over about 0.1 eV.", "The formation energy is relative to bcc Ba, fcc Ag and fcc Al.", "Our list of phases has no other structure of this formula, so none was compared."], "structure": {"cell": {"a": 4.621, "c": 11.636}, "sites": [["Ba", "2c", "1/3", "2/3", 0.25], ["Ag", "4f", "1/3", "2/3", 0.5411], ["Al", "2a", 0, 0, 0]], "relaxed_in": "r²SCAN", "before_relaxation": {"source": "a guess, made by putting other elements into a known structure and scaling its cell", "space_group": "P6_3/mmc", "cell": {"a": 4.767, "c": 11.185}, "sites": [["Ba", "2c", "1/3", "2/3", 0.25], ["Ag", "4f", "1/3", "2/3", 0.5418], ["Al", "2a", 0, 0, 0]]}}, "values": {"formation_energy_eV_per_atom": -0.255, "energy_above_hull_meV_per_atom": 44, "cohesive_energy_eV_per_atom": 3.1, "band_gap_eV": 0.0, "states_at_fermi_level_per_eV_per_atom": 0.53, "unenhanced_sommerfeld_coefficient_mJ_per_K2_per_mol_of_atoms": 1.24, "density_g_per_cm3": 5.87, "volume_Å3_per_atom": 26.9, "magnetic_order": "none", "dimensions_of_bonding": 3, "is_polar": false, "nearest_neighbours_Å": {"Ag–Al": 2.71, "Ba–Ag": 3.39}, "neighbours": {"Ba": "8 Ag (2 at 3.39 and 6 at 3.61 Å) and 6 Al at 3.95 Å", "Ag": "3 Al at 2.71 Å, 3 Ag at 2.83 Å and 4 Ba (1 at 3.39 and 3 at 3.61 Å)", "Al": "6 Ag at 2.71 Å and 6 Ba at 3.95 Å [icosahedron]"}, "lowest_mixture_of_other_formulas": [{"formula": "Ba2Ag5Al5", "space_group": "Amm2", "share_of_atoms": 0.525, "formation_energy_eV_per_atom": -0.306, "structure_is_from": "the Materials Project"}, {"formula": "BaAg2", "space_group": "P6/mmm", "share_of_atoms": 0.422, "formation_energy_eV_per_atom": -0.291, "structure_is_from": "the Materials Project"}, {"formula": "Ba7Al10", "space_group": "R-3m", "share_of_atoms": 0.053, "formation_energy_eV_per_atom": -0.299, "structure_is_from": "the Materials Project"}], "energy_above_that_mixture_meV_per_atom": 44}, "notes_on_the_results": {"notes": ["The BaAg₂ in the mixture lies 7 meV per atom below a measured form, which is in space group Imma (COD 2009180).", "No lower state came from starting with parallel or opposed spins. The first, coarse run had moments, which died in the relaxation."]}, "run_times": {"relaxation_and_ground_state": ["The learned potential PET-MAD, first guess at the structure, which DFT may not use (8 atoms): 14 s on 4 vCPUs (AMD EPYC).", "r²SCAN single point, 8 runs (8 atoms): from 9 s (50 k-points, spin-polarised) to 30 s (605 k-points) on 4 vCPUs (Intel Xeon), summing to 2.5 min.", "r²SCAN single point, 3 runs (16 atoms, spin-polarised, light settings): from 16 s to 25 s (both of those: 96 k-points) on 16 vCPUs (Intel Xeon), summing to 65 s.", "r²SCAN relaxation, 3 runs (8 atoms, 4 steps): from 11 s (605 k-points) to 21 s (256 k-points, spin-polarised) on 16 vCPUs (Intel Xeon), summing to 46 s.", "r²SCAN single point with band energies (8 atoms, 324 k-points, bands at 104 k-points): 23 s on 4 vCPUs (Intel Xeon).", "Together these used 42 vCPU-minutes."]}}